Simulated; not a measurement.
{"series": "Core levels after adsorption of SiMe3(NHSiMe3) on α-Al₂O₃(0001)", "what_changes": "how the surface is ended", "about": "These values are gathered from the members' own records, and the series may have further members that aren't given here. A pair of members is compared in the methods that have both. The methods disagree on it if two put it in opposite orders, each by more than any stated margin, and it's otherwise too close to tell if one is within that margin. Signs are counted likewise. A percentage is null where the mean size is within the margin. Agreement between methods doesn't show that they're right.", "quantities": [{"quantity": "Si 2p3/2 binding energy from the clean face's vacuum level, in eV", "methods_and_checks": ["Plane-wave PAW DFT in VASP 6.6.1, as the difference of total energies with and without a core hole, corrected on a surface for the hole's periodic images. Each functional takes the same structure, which r²SCAN+rVV10 in our DFT code relaxed, mostly from a learned potential's proposal. Each element's binding energies are tied to one measured line, so the functionals' agreement on their size shows little, and it's their changes between members that test them. The runs have a frozen core, and on our test molecules r²SCAN's 2p shifts of Al, Si, P and S were on average 6 to 7% larger than all-electron PySCF's, by up to 0.6 eV, and some metals' were off by as large a share or more. A small shift whose initial- and final-state parts nearly cancel can be off by a larger one. A member with unlike atoms of an element gives the sort that its note names. Unless the quantity names an element, that atom can be of another element from one member to the next, as the one that binds comes first. Outside metals each face has its own zero, its vacuum level, so a change of binding energy between faces includes that of their potentials, and spectra wouldn't show it as it stands. Members can differ in their site and coverage, and their own records have the known errors."], "members": [{"member": "bare α-Al₂O₃(0001)", "note": "2p3/2 of Si in SiMe3(NHSiMe3), bonded to N and 3 C; its sort is unchecked against measurements", "r²SCAN": 106.28, "HSE06": 106.3, "PBEsol": 106.24}, {"member": "hydroxylated α-Al₂O₃(0001), with 15.3 bridging OH per nm²", "note": "2p3/2 of Si in SiMe3(NHSiMe3) (which has no bond to the surface), bonded to N and 3 C; its sort is unchecked against measurements", "r²SCAN": 104.93, "HSE06": 104.95, "PBEsol": 104.89}], "agreement": {"margin": 0.1, "all methods": {"on_each_member's_sign": {"agree": 2, "disagree": 0}, "on_each_pair's_order": {"agree": 1, "disagree": 0}}, "HSE06 against r²SCAN": {"on_each_member's_sign": {"agree": 2, "disagree": 0}, "on_each_pair's_order": {"agree": 1, "disagree": 0}, "mean_difference": 0.02, "mean_absolute_difference_as_percent_of_the_mean_size": 0.0, "mean_absolute_difference_in_changes_between_members_as_percent_of_their_mean_size": 0.0}, "PBEsol against r²SCAN": {"on_each_member's_sign": {"agree": 2, "disagree": 0}, "on_each_pair's_order": {"agree": 1, "disagree": 0}, "mean_difference": -0.04, "mean_absolute_difference_as_percent_of_the_mean_size": 0.0, "mean_absolute_difference_in_changes_between_members_as_percent_of_their_mean_size": 0.0}}}, {"quantity": "shift from free SiMe3(NHSiMe3)'s Si bonded to N and 3 C, in eV", "methods_and_checks": ["Plane-wave PAW DFT in VASP 6.6.1, as the difference of total energies with and without a core hole, corrected on a surface for the hole's periodic images. Each functional takes the same structure, which r²SCAN+rVV10 in our DFT code relaxed, mostly from a learned potential's proposal. Each element's binding energies are tied to one measured line, so the functionals' agreement on their size shows little, and it's their changes between members that test them. The runs have a frozen core, and on our test molecules r²SCAN's 2p shifts of Al, Si, P and S were on average 6 to 7% larger than all-electron PySCF's, by up to 0.6 eV, and some metals' were off by as large a share or more. A small shift whose initial- and final-state parts nearly cancel can be off by a larger one. A member with unlike atoms of an element gives the sort that its note names. Unless the quantity names an element, that atom can be of another element from one member to the next, as the one that binds comes first. Outside metals each face has its own zero, its vacuum level, so a change of binding energy between faces includes that of their potentials, and spectra wouldn't show it as it stands. Members can differ in their site and coverage, and their own records have the known errors."], "members": [{"member": "bare α-Al₂O₃(0001)", "note": "2p3/2 of Si in SiMe3(NHSiMe3), bonded to N and 3 C; counted from free SiMe3(NHSiMe3)'s Si bonded to N and 3 C; its sort is unchecked against measurements", "r²SCAN": 0.38, "HSE06": 0.39, "PBEsol": 0.35}, {"member": "hydroxylated α-Al₂O₃(0001), with 15.3 bridging OH per nm²", "note": "2p3/2 of Si in SiMe3(NHSiMe3) (which has no bond to the surface), bonded to N and 3 C; counted from free SiMe3(NHSiMe3)'s Si bonded to N and 3 C; its sort is unchecked against measurements", "r²SCAN": -0.96, "HSE06": -0.96, "PBEsol": -1.0}], "agreement": {"margin": 0.1, "all methods": {"on_each_member's_sign": {"agree": 2, "disagree": 0}, "on_each_pair's_order": {"agree": 1, "disagree": 0}}, "HSE06 against r²SCAN": {"on_each_member's_sign": {"agree": 2, "disagree": 0}, "on_each_pair's_order": {"agree": 1, "disagree": 0}, "mean_difference": 0.005, "mean_absolute_difference_as_percent_of_the_mean_size": 0.7, "mean_absolute_difference_in_changes_between_members_as_percent_of_their_mean_size": 0.7}, "PBEsol against r²SCAN": {"on_each_member's_sign": {"agree": 2, "disagree": 0}, "on_each_pair's_order": {"agree": 1, "disagree": 0}, "mean_difference": -0.035, "mean_absolute_difference_as_percent_of_the_mean_size": 5.2, "mean_absolute_difference_in_changes_between_members_as_percent_of_their_mean_size": 0.7}}}, {"quantity": "N 1s binding energy from the clean face's vacuum level, in eV", "methods_and_checks": ["Plane-wave PAW DFT in VASP 6.6.1, as the difference of total energies with and without a core hole, corrected on a surface for the hole's periodic images. Each functional takes the same structure, which r²SCAN+rVV10 in our DFT code relaxed, mostly from a learned potential's proposal. Each element's binding energies are tied to one measured line, so the functionals' agreement on their size shows little, and it's their changes between members that test them. The runs have a frozen core, and on our test molecules r²SCAN's 2p shifts of Al, Si, P and S were on average 6 to 7% larger than all-electron PySCF's, by up to 0.6 eV, and some metals' were off by as large a share or more. A small shift whose initial- and final-state parts nearly cancel can be off by a larger one. A member with unlike atoms of an element gives the sort that its note names. Unless the quantity names an element, that atom can be of another element from one member to the next, as the one that binds comes first. Outside metals each face has its own zero, its vacuum level, so a change of binding energy between faces includes that of their potentials, and spectra wouldn't show it as it stands. Members can differ in their site and coverage, and their own records have the known errors."], "members": [{"member": "bare α-Al₂O₃(0001)", "note": "1s of N in SiMe3(NHSiMe3), bonded to H and 2 Si, and to Al of the surface; its sort is unchecked against measurements", "r²SCAN": 404.38, "HSE06": 404.42, "PBEsol": 404.41}, {"member": "hydroxylated α-Al₂O₃(0001), with 15.3 bridging OH per nm²", "note": "1s of N in SiMe3(NHSiMe3) (which has no bond to the surface), bonded to H and 2 Si; its sort is unchecked against measurements", "r²SCAN": 401.98, "HSE06": 401.99, "PBEsol": 402.03}], "agreement": {"margin": 0.1, "all methods": {"on_each_member's_sign": {"agree": 2, "disagree": 0}, "on_each_pair's_order": {"agree": 1, "disagree": 0}}, "HSE06 against r²SCAN": {"on_each_member's_sign": {"agree": 2, "disagree": 0}, "on_each_pair's_order": {"agree": 1, "disagree": 0}, "mean_difference": 0.025, "mean_absolute_difference_as_percent_of_the_mean_size": 0.0, "mean_absolute_difference_in_changes_between_members_as_percent_of_their_mean_size": 1.3}, "PBEsol against r²SCAN": {"on_each_member's_sign": {"agree": 2, "disagree": 0}, "on_each_pair's_order": {"agree": 1, "disagree": 0}, "mean_difference": 0.04, "mean_absolute_difference_as_percent_of_the_mean_size": 0.0, "mean_absolute_difference_in_changes_between_members_as_percent_of_their_mean_size": 0.8}}}, {"quantity": "shift from free SiMe3(NHSiMe3)'s N bonded to H and 2 Si, in eV", "methods_and_checks": ["Plane-wave PAW DFT in VASP 6.6.1, as the difference of total energies with and without a core hole, corrected on a surface for the hole's periodic images. Each functional takes the same structure, which r²SCAN+rVV10 in our DFT code relaxed, mostly from a learned potential's proposal. Each element's binding energies are tied to one measured line, so the functionals' agreement on their size shows little, and it's their changes between members that test them. The runs have a frozen core, and on our test molecules r²SCAN's 2p shifts of Al, Si, P and S were on average 6 to 7% larger than all-electron PySCF's, by up to 0.6 eV, and some metals' were off by as large a share or more. A small shift whose initial- and final-state parts nearly cancel can be off by a larger one. A member with unlike atoms of an element gives the sort that its note names. Unless the quantity names an element, that atom can be of another element from one member to the next, as the one that binds comes first. Outside metals each face has its own zero, its vacuum level, so a change of binding energy between faces includes that of their potentials, and spectra wouldn't show it as it stands. Members can differ in their site and coverage, and their own records have the known errors."], "members": [{"member": "bare α-Al₂O₃(0001)", "note": "1s of N in SiMe3(NHSiMe3), bonded to H and 2 Si, and to Al of the surface; counted from free SiMe3(NHSiMe3)'s N bonded to H and 2 Si; its sort is unchecked against measurements", "r²SCAN": 1.27, "HSE06": 1.3, "PBEsol": 1.21}, {"member": "hydroxylated α-Al₂O₃(0001), with 15.3 bridging OH per nm²", "note": "1s of N in SiMe3(NHSiMe3) (which has no bond to the surface), bonded to H and 2 Si; counted from free SiMe3(NHSiMe3)'s N bonded to H and 2 Si; its sort is unchecked against measurements", "r²SCAN": -1.13, "HSE06": -1.13, "PBEsol": -1.17}], "agreement": {"margin": 0.1, "all methods": {"on_each_member's_sign": {"agree": 2, "disagree": 0}, "on_each_pair's_order": {"agree": 1, "disagree": 0}}, "HSE06 against r²SCAN": {"on_each_member's_sign": {"agree": 2, "disagree": 0}, "on_each_pair's_order": {"agree": 1, "disagree": 0}, "mean_difference": 0.015, "mean_absolute_difference_as_percent_of_the_mean_size": 1.3, "mean_absolute_difference_in_changes_between_members_as_percent_of_their_mean_size": 1.3}, "PBEsol against r²SCAN": {"on_each_member's_sign": {"agree": 2, "disagree": 0}, "on_each_pair's_order": {"agree": 1, "disagree": 0}, "mean_difference": -0.05, "mean_absolute_difference_as_percent_of_the_mean_size": 4.2, "mean_absolute_difference_in_changes_between_members_as_percent_of_their_mean_size": 0.8}}}, {"quantity": "C 1s binding energy from the clean face's vacuum level, in eV", "methods_and_checks": ["Plane-wave PAW DFT in VASP 6.6.1, as the difference of total energies with and without a core hole, corrected on a surface for the hole's periodic images. Each functional takes the same structure, which r²SCAN+rVV10 in our DFT code relaxed, mostly from a learned potential's proposal. Each element's binding energies are tied to one measured line, so the functionals' agreement on their size shows little, and it's their changes between members that test them. The runs have a frozen core, and on our test molecules r²SCAN's 2p shifts of Al, Si, P and S were on average 6 to 7% larger than all-electron PySCF's, by up to 0.6 eV, and some metals' were off by as large a share or more. A small shift whose initial- and final-state parts nearly cancel can be off by a larger one. A member with unlike atoms of an element gives the sort that its note names. Unless the quantity names an element, that atom can be of another element from one member to the next, as the one that binds comes first. Outside metals each face has its own zero, its vacuum level, so a change of binding energy between faces includes that of their potentials, and spectra wouldn't show it as it stands. Members can differ in their site and coverage, and their own records have the known errors."], "members": [{"member": "bare α-Al₂O₃(0001)", "note": "1s of C in SiMe3(NHSiMe3), bonded to 3 H and Si; its sort is unchecked against measurements", "r²SCAN": 289.26, "HSE06": 289.28, "PBEsol": 289.29}, {"member": "hydroxylated α-Al₂O₃(0001), with 15.3 bridging OH per nm²", "note": "1s of C in SiMe3(NHSiMe3) (which has no bond to the surface), bonded to 3 H and Si; its sort is unchecked against measurements", "r²SCAN": 288.45, "HSE06": 288.48, "PBEsol": 288.48}], "agreement": {"margin": 0.1, "all methods": {"on_each_member's_sign": {"agree": 2, "disagree": 0}, "on_each_pair's_order": {"agree": 1, "disagree": 0}}, "HSE06 against r²SCAN": {"on_each_member's_sign": {"agree": 2, "disagree": 0}, "on_each_pair's_order": {"agree": 1, "disagree": 0}, "mean_difference": 0.025, "mean_absolute_difference_as_percent_of_the_mean_size": 0.0, "mean_absolute_difference_in_changes_between_members_as_percent_of_their_mean_size": 1.2}, "PBEsol against r²SCAN": {"on_each_member's_sign": {"agree": 2, "disagree": 0}, "on_each_pair's_order": {"agree": 1, "disagree": 0}, "mean_difference": 0.03, "mean_absolute_difference_as_percent_of_the_mean_size": 0.0, "mean_absolute_difference_in_changes_between_members_as_percent_of_their_mean_size": 0.0}}}, {"quantity": "shift from free SiMe3(NHSiMe3)'s C bonded to 3 H and Si, in eV", "methods_and_checks": ["Plane-wave PAW DFT in VASP 6.6.1, as the difference of total energies with and without a core hole, corrected on a surface for the hole's periodic images. Each functional takes the same structure, which r²SCAN+rVV10 in our DFT code relaxed, mostly from a learned potential's proposal. Each element's binding energies are tied to one measured line, so the functionals' agreement on their size shows little, and it's their changes between members that test them. The runs have a frozen core, and on our test molecules r²SCAN's 2p shifts of Al, Si, P and S were on average 6 to 7% larger than all-electron PySCF's, by up to 0.6 eV, and some metals' were off by as large a share or more. A small shift whose initial- and final-state parts nearly cancel can be off by a larger one. A member with unlike atoms of an element gives the sort that its note names. Unless the quantity names an element, that atom can be of another element from one member to the next, as the one that binds comes first. Outside metals each face has its own zero, its vacuum level, so a change of binding energy between faces includes that of their potentials, and spectra wouldn't show it as it stands. Members can differ in their site and coverage, and their own records have the known errors."], "members": [{"member": "bare α-Al₂O₃(0001)", "note": "1s of C in SiMe3(NHSiMe3), bonded to 3 H and Si; counted from free SiMe3(NHSiMe3)'s C bonded to 3 H and Si; its sort is unchecked against measurements", "r²SCAN": -0.33, "HSE06": -0.32, "PBEsol": -0.35}, {"member": "hydroxylated α-Al₂O₃(0001), with 15.3 bridging OH per nm²", "note": "1s of C in SiMe3(NHSiMe3) (which has no bond to the surface), bonded to 3 H and Si; counted from free SiMe3(NHSiMe3)'s C bonded to 3 H and Si; its sort is unchecked against measurements", "r²SCAN": -1.13, "HSE06": -1.13, "PBEsol": -1.16}], "agreement": {"margin": 0.1, "all methods": {"on_each_member's_sign": {"agree": 2, "disagree": 0}, "on_each_pair's_order": {"agree": 1, "disagree": 0}}, "HSE06 against r²SCAN": {"on_each_member's_sign": {"agree": 2, "disagree": 0}, "on_each_pair's_order": {"agree": 1, "disagree": 0}, "mean_difference": 0.005, "mean_absolute_difference_as_percent_of_the_mean_size": 0.7, "mean_absolute_difference_in_changes_between_members_as_percent_of_their_mean_size": 1.3}, "PBEsol against r²SCAN": {"on_each_member's_sign": {"agree": 2, "disagree": 0}, "on_each_pair's_order": {"agree": 1, "disagree": 0}, "mean_difference": -0.025, "mean_absolute_difference_as_percent_of_the_mean_size": 3.4, "mean_absolute_difference_in_changes_between_members_as_percent_of_their_mean_size": 1.3}}}]}